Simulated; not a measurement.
{"formula": "Ce(SO4)2·4H2O", "space_group": "Fddd", "property": "Seebeck coefficient against doping and temperature", "of": {"carriers": "holes"}, "method": {"name": "Boltzmann equation at a constant relaxation time, on HSE06's bands with spin–orbit coupling, as our own script fitted them to its levels and r²SCAN's", "program": "The DFT code and BoltzTraP2 26.3.1", "known_error": "In our only tests with gaps over 1 eV in r²SCAN, on three oxides and TiCoSb, whose gaps reach 2.2 eV, it fell short of all 14 measured coefficients, typically by a third. Our checks add no k-points between the lines that a note describes, so a value can occasionally be off by several times what they show, above all where many bands cross near an edge, as in a supercell."}, "notes": ["Each mass is that of one parabolic band with as many holes and the same conductivity or Seebeck coefficient.", "The values without an axis are for grains of all orientations side by side.", "While one sign of carrier conducts, the coefficient depends on how the relaxation time changes with energy, and not on its length. The second set of values has scattering in proportion to the density of states, which in doped crystals missed measurements by more, nearly always falling short, and sometimes had the wrong sign.", "The highest power factor is sought among the dopings of 10¹⁷ to 10²¹ per cm³ that give the coefficient the carriers' own sign, and leave the Fermi level within 0.5 eV of the gap.", "Doping only moves the Fermi level in the static crystal's bands, which is crude at 10²¹ per cm³. Phonon drag and polarons are left out, and whether the crystal can be so doped or so heated isn't calculated.", "The remaining notes are on the crystal's structure and ground state.", "The gap in r²SCAN+rVV10 is typically 20 to 30% too narrow, by our tests."], "caution": "Some of these results are doubtful; see the notes after them.", "structure": {"origin_choice": 2, "cell": {"a": 5.504, "b": 12.199, "c": 26.688}, "sites": [["Ce", "8a", 0.125, 0.125, 0.125], ["H", "32h", 0.0535, 0.0042, 0.3045], ["H", "32h", 0.1228, 0.3485, 0.9781], ["S", "16g", 0.125, 0.125, 0.4319], ["O", "32h", 0.0931, 0.3589, 0.7128], ["O", "32h", 0.0999, 0.0274, 0.8511], ["O", "32h", 0.1064, 0.3151, 0.3053]], "relaxed_in": "r²SCAN+rVV10", "starting_structure": "a calculated one from the Materials Project"}, "values": {"net_doping_per_cm3": [1e+18, 1e+19, 1e+20, 1e+21], "seebeck_coefficient_microvolt_per_K": {"300 K": [778, 580, 381, 182], "600 K": [833, 634, 436, 238], "900 K": [870, 671, 473, 275]}, "seebeck_coefficient_with_scattering_by_density_of_states_microvolt_per_K": {"300 K": [759, 560, 362, 167], "600 K": [830, 631, 433, 237], "900 K": [875, 677, 478, 282]}, "seebeck_coefficient_by_axis_microvolt_per_K": {"a": {"300 K": [784, 586, 387, 190], "600 K": [853, 655, 457, 260], "900 K": [890, 692, 494, 296]}, "b": {"300 K": [798, 600, 402, 202], "600 K": [844, 646, 448, 248], "900 K": [883, 685, 486, 289]}, "c": {"300 K": [null, null, null, null], "600 K": [null, null, null, null], "900 K": [null, null, null, null]}}, "conductivity_over_relaxation_time_1e18_per_ohm_m_s": {"300 K": [0.0025, null, null, null], "600 K": [null, null, null, null], "900 K": [null, null, null, null]}, "conductivity_over_relaxation_time_by_axis_1e18_per_ohm_m_s": {"a": {"300 K": [0.0024, 0.024, 0.24, 2.2], "600 K": [0.0016, 0.016, 0.16, 1.5], "900 K": [0.0013, 0.013, 0.13, 1.3]}, "b": {"300 K": [0.0013, 0.013, 0.13, 1.3], "600 K": [0.00089, 0.0089, 0.089, 0.85], "900 K": [0.0007, 0.007, 0.07, 0.68]}, "c": {"300 K": [null, null, null, null], "600 K": [null, null, null, null], "900 K": [null, null, null, null]}}, "fermi_level_below_the_valence_band_top_eV": {"300 K": [-0.19, -0.13, -0.07, 0.0], "600 K": [-0.42, -0.31, -0.19, -0.06], "900 K": [-0.67, -0.49, -0.32, -0.13]}, "conductivity_mass_in_electron_masses": {"300 K": [11, null, null, null], "600 K": [null, null, null, null], "900 K": [null, null, null, null]}, "seebeck_mass_in_electron_masses": {"300 K": [9.1, 9.1, 9.0, 8.2], "600 K": [6.9, 6.9, 6.9, 6.6], "900 K": [6.1, 6.1, 6.1, 6.0]}, "highest_power_factor_over_relaxation_time_1e10_W_per_m_K2_s": {"300 K": null, "600 K": null, "900 K": null}, "doping_at_that_power_factor_per_cm3": {"300 K": null, "600 K": null, "900 K": null}, "seebeck_coefficient_at_that_power_factor_microvolt_per_K": {"300 K": null, "600 K": null, "900 K": null}, "gap_of_these_bands_eV": 2.56}, "ground_state": {"method": "r²SCAN+rVV10", "program": "dft", "energy_above_hull_meV_per_atom": 0, "magnetic_order": "none"}, "notes_on_the_results": {"notes": ["Those differ slightly, which adds to the error of any difference between the runs, and can by itself fail a check.", "The holes are so heavy that they may hop rather than move in bands, which the calculation assumes.", "The bands are r²SCAN's, corrected by a fit to HSE06's own levels at 30 k-points. Near the edges the fit misses a point that is left out of it by about 3 meV, on average.", "The bands have a gap of 2.56 eV, against a gap of 1.33 eV in r²SCAN with spin–orbit coupling. HSE06 places f bands only roughly, so these results would be unreliable if the narrow f bands of Ce lay near a band edge, which this calculation doesn't tell.", "The sums count the calculated bands' states within 1.2 eV of the band edges, with BoltzTraP2's limit on the Fermi function's argument (fd._FD_XMAX) set to 60. For the second set, our script finds the mean squared velocity at each energy in bins of 0.005 meV, on up to eight randomly shifted k-meshes.", "BoltzTraP2 interpolated the bands from 198 k-points that symmetry leaves distinct, and misses further points near the edges by about 2 meV. The crystal's lattice planes lie up to 13.3 Å apart, so each k-point near a band edge was put on a line of 16 across the zone, at right angles to those planes. As a check, the sums were repeated with lines of half as many, and with a Fourier series that is smoother from one line to the next, each time with other random shifts. That changes the given tables of Seebeck coefficients and conductivities by 5% or less, with a coefficient's size taken as at least 86 μV/K and at most 500. Any that it changes by over 5%, or doesn't give, is null, as is an axis's coefficient wherever its conductivity is. So is any mass or power factor that rests on one, or itself changes by over 10%, or whose best doping isn't settled."]}, "run_times": {"this_property": ["r²SCAN single point (46 atoms, 20 k-points): 38 s on 4 vCPUs (AMD EPYC).", "r²SCAN single point (46 atoms, 80 k-points): 21 s on 16 vCPUs (AMD EPYC).", "r²SCAN single point with band energies, 3 runs (46 atoms, 20 k-points): from 13 s (bands at 7 k-points) to 19 s (bands at 42 k-points) on 16 vCPUs (AMD EPYC), summing to 46 s.", "r²SCAN+SOC single point with band energies, 4 runs (46 atoms, 20 k-points): from 35 s (bands at 6 k-points) to 85 s (bands at 36 k-points) on 16 vCPUs (Intel Xeon), summing to 3.3 min.", "Gaussian-process model of a hybrid's correction to the bands, 3 runs: 1 to 2 s each on 4 vCPUs (AMD EPYC), summing to 4 s.", "HSE06+SOC single point with band energies, 4 runs (46 atoms, 12 k-points, bands at 6 k-points, light settings): 5.2 to 11 min each on 32 vCPUs, summing to 31 min.", "r²SCAN+SOC single point with band energies, 3 runs (46 atoms, 20 k-points, bands at 57 k-points): 5.8 to 16 min each on 16 vCPUs (Intel Xeon), summing to 28 min.", "BoltzTraP2, band interpolation and Boltzmann transport, 3 runs (46 atoms, 30 bands): from 20 s (110 irreducible k-points) to 30 s (198 irreducible k-points) on 4 vCPUs (AMD EPYC), summing to 77 s.", "Together these used 26 vCPU-hours."]}}